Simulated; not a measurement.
{"material": "amorphous Ta₈₀Ge₂₀ oxide", "nominal_atomic_percent": {"Ge": 5.88, "O": 70.59, "Ta": 23.53}, "how_its_cells_were_made": "The learned potential PET-MAD-S 1.6 cooled 6 melts of about 102 atoms (starting temperature 3800 to 4400 K) at 84 to 97 K/ps, with its pressure corrected to DFT's, to 45% of their starting temperature, and then to 300 K in a few ps. VASP, in r²SCAN+rVV10 without spin, then relaxed each glass's atoms and volume at 0 K. Springs kept the hot anions from pairing. So fast a quench leaves more disorder than a real glass has, and the composition may really crystallise or unmix.", "cell": "Number 1 of 6. One cell's values scatter about the glass's.", "atoms_in_the_cell": {"Ge": 6, "O": 72, "Ta": 24}, "structure": {"method": "A learned potential's quench, last relaxed in r²SCAN+rVV10 by our DFT code.", "cubic_cell_side_angstrom": 11.396, "positions_angstrom": {"Ge": [[0.08, 7.44, 9.98], [7.67, 2.17, 8.21], [1.4, 4.85, 9.22], [1.49, 2.78, 2.73], [2.96, 5.05, 4.11], [9.89, 2.07, 0.16]], "O": [[10.96, 1.13, 4.3], [1.82, 0.02, 9.58], [4.04, 1.17, 8.38], [3.14, 10.9, 6.63], [1.4, 1.11, 2.34], [4.08, 4.04, 7.72], [3.5, 5.46, 2.54], [7.95, 0.46, 8.63], [10.28, 4.59, 5.31], [5.73, 0.1, 10.47], [8.68, 1.68, 3.36], [7.73, 7.26, 9.25], [5.65, 6.65, 3.27], [8.45, 4.14, 3.54], [10.04, 8.22, 10.67], [11.1, 8.23, 8.46], [9.54, 3.56, 0.97], [9.74, 2.37, 6.12], [1.77, 3.62, 1.24], [6.21, 2.68, 9.04], [8.52, 9.09, 7.59], [6.86, 2.31, 6.66], [7.04, 5.77, 5.73], [3.81, 9.22, 4.92], [5.63, 3.81, 3.99], [4.53, 4.88, 0.22], [10.56, 5.76, 2.1], [3.44, 0.56, 3.89], [11.34, 3.42, 3.19], [7.36, 9.9, 3.93], [10.2, 10.99, 10.19], [2.34, 3.74, 10.1], [4.39, 9.95, 8.76], [1.3, 10.05, 3.45], [1.39, 5.82, 4.34], [9.05, 3.2, 8.44], [0.3, 1.54, 7.54], [1.62, 8.14, 10.48], [6.17, 0.91, 3.38], [8.33, 1.78, 10.85], [9.01, 11.08, 5.83], [10.59, 8.04, 3.83], [0.34, 4.34, 7.9], [6.8, 5.04, 1.74], [8.31, 6.57, 3.16], [1.32, 7.63, 1.9], [5.78, 6.12, 7.96], [3.77, 7.74, 1.1], [8.71, 6.09, 0.11], [10.32, 0.89, 1.33], [2.44, 6.02, 8.47], [7.6, 11.26, 1.1], [10.64, 10.76, 7.87], [8.35, 8.54, 1.51], [3.36, 10.27, 0.07], [4.16, 2.6, 1.99], [6.21, 7.31, 0.3], [0.71, 10.07, 0.98], [3.7, 1.66, 10.96], [0.23, 5.74, 10.22], [3.75, 7.83, 7.16], [4.49, 2.14, 5.65], [2.62, 3.28, 4.04], [8.29, 8.13, 5.29], [9.65, 10.37, 3.01], [6.27, 8.41, 6.78], [5.98, 10.77, 6.3], [11.15, 2.14, 10.34], [9.07, 5.83, 7.45], [0.8, 10.78, 5.76], [8.01, 9.61, 10.24], [3.86, 5.55, 5.5]], "Ta": [[0.31, 6.75, 3.11], [10.79, 0.49, 6.14], [3.82, 0.02, 9.92], [7.4, 6.94, 7.39], [7.89, 0.11, 2.88], [0.07, 11.11, 2.41], [9.88, 2.94, 4.26], [7.53, 0.08, 10.52], [7.59, 9.84, 5.99], [4.73, 2.03, 3.75], [3.42, 3.33, 0.32], [8.73, 5.07, 1.68], [2.27, 8.87, 0.64], [0.15, 0.65, 9.2], [5.0, 2.46, 7.46], [3.98, 5.97, 7.34], [4.97, 6.29, 1.48], [8.75, 8.42, 3.4], [2.58, 10.59, 4.81], [9.72, 9.47, 9.01], [6.79, 5.28, 3.97], [4.47, 9.58, 6.89], [7.91, 7.76, 11.15], [10.03, 4.25, 7.16]]}}, "density": {"method": "The volume that VASP's r²SCAN+rVV10 gave after the learned potential's quench.", "known_error": "It was 4% from the measured density (root mean square) in 45 oxide glasses and dense films.", "g_per_cm3": 6.65}, "thermal_conductivity": {"method": "Calculated by the harmonic theory of Allen and Feldman, in r²SCAN+rVV10 without spin, by our plane-wave PAW DFT code. That relaxed the cell's atoms again at its volume, to 0.003 eV/Å, and found its force constants by perturbation theory, at 500 eV and Γ. They were interpolated to 4×4×4 wavevectors, with the long-ranged forces of the Born charges. A mode's diffusivity sums its couplings to the others by the heat flux, and we gave that sum's delta function a Gaussian's standard deviation of 1.1 meV, which is four spacings of the lower half of the modes. The modes have Bose–Einstein statistics, and the structure is frozen at every temperature. Anharmonicity, the long free paths of sound waves, any electrons' heat and a film's interfaces are left out.", "known_error": "It usually reads low, and it failed its check on films. For about 55 bulk oxide glasses at room temperature, it gave a median 0.8 of the measured value, and 0.65 to 1.1 for eight in ten. About a quarter of those were measured as diffusivities, which we multiplied by our own heat capacities. For 19 oxide and nitride films the median was 0.8 too, but that range was 0.5 to 1.6, and it predicted the changes between one laboratory's films no better than assuming none. In–Zn and In–Ga–Zn oxides read 0.45 to 0.75, and no oxide of Hf or Zr could be checked. Other temperatures are nearly unchecked, and the cold values can be much lower still, as Si₃N₄'s was at 100 K.", "at_300_k_w_per_m_k": 0.651, "along_x_y_and_z_at_300_k_w_per_m_k": [0.645, 0.637, 0.671], "by_temperature_w_per_m_k": {"100 K": 0.365, "150 K": 0.479, "200 K": 0.555, "250 K": 0.61, "300 K": 0.651, "400 K": 0.705, "500 K": 0.737, "600 K": 0.758}}, "dielectric_response": {"method": "Perturbation theory in r²SCAN+rVV10 by our DFT code, on a shifted 2×2×2 mesh, with the ions' part from the harmonic modes at Γ. One soft mode can dominate that part in a cell.", "known_error": "These weren't themselves checked against measurements. In 356 oxide cells both constants were a median 2% above those of a method in VASP, whose static constant erred by about 25% against measured oxides. That one was 1.6 to 1.8 times too high for five of nine films with much La or Zr, and only 0.4 to 0.6 of the four highest measured constants, those of Nb₂O₅, SrTa₂O₆, LaLuO₃ and a bismuth borate.", "electronic_dielectric_constant": 3.94, "static_dielectric_constant": 18.0, "mean_born_charges_e": {"Ge": 3.85, "O": -2.38, "Ta": 6.17}}, "run_times": ["r²SCAN+rVV10 relaxation, perturbation theory with a field and Allen–Feldman sums in our DFT code (102 atoms): 609 s on 16 vCPUs (AMD EPYC)."]}